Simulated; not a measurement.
{"material": "Fm-3m GdSb(100) on P6₃/mmc Ti₂GaC(0001)", "family": "joints between two conductors", "design": {"substrate": "Ti2GaC", "film": "GdSb", "fit": 1}, "method": "One abrupt interface between two stoichiometric slabs in vacuum, at 0 K, with the film strained to the substrate. Indices are on the axes of each space group's standard setting. Each crystal was relaxed beforehand in r²SCAN+rVV10 in VASP. The learned potential PET-MAD ranked its faces and endings, and with D3 chose the arrangement, and but for magnetic metals and some other magnets set the film's thinning and inner displacements and each slab's far face, which DFT holds as they are. r²SCAN+rVV10 in our DFT code (PAW, 480 eV, dipole correction) relaxed up to 6 Å on each side of the interface, and the same atoms of each slab alone, for up to three pairs of endings. The values are those of the pair with the highest work of separation less the cost of its two cuts, which is the potential's less what the bare slabs gain in DFT.", "check_against_measurements": {"summary": "The works were compared with published values for 30 pairs. The 6 pairs of solid elements, whose values rest on estimated surface energies, were 0.27 J/m² off (root mean square), but the 24 of a metal on a carbide, nitride or boride, mostly measured as liquid drops and then raised by 28% (the median by which the solid metals' calculated surface energies exceed their liquids' measured surface tensions), were 1.3 J/m² too high on average, and their differences hardly beat predicting none (1.15 against 1.26 J/m²). The work functions of 41 faces, nearly all of elements, were 0.31 eV off, and 0.11 eV too low on average. Works between other compounds, and the distance, are unchecked. About a fifth of the library was added after this comparison: most of its magnets, ordered alloys and semimetals, every crystal of over 24 atoms, and those with Pr, Nd or a noble gas.", "properties": {"work of separation": {"bar": "missed, with an error in a change of 1.18 J/m², against a bar of 0.45 and 1.44 for predicting no change", "least_change_taken_as_resolved": "1.45 J/m²"}, "contact potential": {"bar": "missed, with an error in a change of 0.41 eV, against a bar of 0.30 and 0.82 for predicting no change", "least_change_taken_as_resolved": "0.45 eV"}}}, "known_limit": "Where our DFT code holds a lanthanide's 4f shell in the core, it uses pslibrary's PAW files with an added f projector. That projector was set by agreement with VASP, so a repeat in VASP isn't wholly independent.", "warnings": ["The 4f electrons of Gd are held in the core, as for a trivalent atom, by pslibrary's PAW files with an added f projector that was set by agreement with VASP.", "Nothing tests how far the two crystals would react in time, or whether this interface could be grown. Other faces, endings or oxygen contents can give very different values."], "caution": "Some of these results are doubtful; see the notes after them.", "substrate": {"formula": "Ti2GaC", "space_group": "P6_3/mmc", "lattice_lengths_A": [3.064, 3.064, 13.316], "face": "(0001)", "cells_in_the_ending": 1, "outer_planes_before_relaxing": "Ti, C at 1.1 Å, Ti at 2.3 Å", "on_the_relaxed_bare_face": "each element's outermost atom lies at a depth of 0.0 Å for Ti, 1.1 Å for C and 4.5 Å for Ga", "bare_work_function_eV": 4.83}, "film": {"formula": "GdSb", "space_group": "Fm-3m", "lattice_lengths_A": [6.228, 6.228, 6.228], "face": "(100)", "cells_in_the_ending": 1, "outer_planes_before_relaxing": "GdSb, GdSb at 3.1 Å", "on_the_relaxed_bare_face": "each element's outermost atom lies at a depth of 0.0 Å for Sb and 0.2 Å for Gd", "note": "The lattice lengths are the unstrained crystal's, and the bare levels the strained film's.", "bare_work_function_eV": 4.1}, "fit": "5 cells of GdSb(100) on 12 of Ti₂GaC(0001), with [001] along [11-20], in 97.6 Å² and 136 atoms; the film is strained by +2.3% and −1.6% in the plane and +0.2% along its normal", "values": {"work_of_separation_J_per_m2": 2.52, "shortest_distance_across_A": 2.75, "contact_potential_eV": -0.73}, "standard_errors": {}, "definitions": {"work_of_separation_J_per_m2": "The energy to part the interface into two relaxed slabs, with the film still strained.", "shortest_distance_across_A": "The shortest distance between an atom of the substrate and one of the film.", "contact_potential_eV": "The film's work function less the substrate's, on the bare faces that join."}, "search": ["the learned potential PET-MAD, with D3's dispersion, relaxed 32 placings of 2 pairs of endings, and has a work of separation of 2.74 J/m² for this one", "Ti₂GaC ends, before relaxing and in one cell of its face, in Ti, C at 1.1 Å, Ti at 2.3 Å", "GdSb ends, before relaxing and in one cell of its face, in GdSb, GdSb at 3.1 Å", "the potential has no spin, and was given Y in place of Gd"], "other_endings": ["in the same DFT with Ti₂GaC ending in Ga, Ti at 2.2 Å, which ranks 1.23 J/m² behind: contact potential −0.45 eV and work of separation 1.29 J/m², with a bare work function of 4.55 eV for Ti₂GaC and Sb–Ga nearest across (its joined cell's furthest atom, of Sb, moved 0.35 Å)"], "bonding": "shortest distance across 2.75 Å (Sb–Ti, the film's atom first); contacts within 1.17 times their covalent radii and 0.7 Å of both atoms' shortest: Sb–Ti 14.3 per nm² at 2.75–3.49 Å, Gd–Ti 11.3 per nm² at 3.13–3.49 Å", "structure": {"cell_A": [[6.129, 0.0, 0.0], [-3.064, 15.923, 0.0], [0.0, 0.0, 38.4]], "symbols": "Ga Ti C Ti Ga Ti C Ti Ga Ti C Ti Ga Ti C Ti Ga Ti C Ti Ga Ti C Ti Ga Ti C Ti Ga Ti C Ti Ga Ti C Ti Ga Ti C Ti Ga Ti C Ti Ga Ti C Ti Ga Ti C Ti Ga Ti C Ti Ga Ti C Ti Ga Ti C Ti Ga Ti C Ti Ga Ti C Ti Ga Ti C Ti Ga Ti C Ti Ga Ti C Ti Ga Ti C Ti Ga Ti C Ti Ga Ti C Ti Gd Sb Gd Sb Gd Sb Gd Sb Gd Sb Gd Sb Gd Sb Gd Sb Gd Sb Gd Sb Gd Sb Gd Sb Gd Sb Gd Sb Gd Sb Gd Sb Gd Sb Gd Sb Gd Sb Gd Sb", "substrate_atoms": 96, "positions_from_the_learned_potential_A": [[0.0, 1.77, 7.68], [1.53, 0.88, 9.81], [3.06, 15.92, 10.96], [-0.0, 1.77, 12.1], [1.53, 0.88, 14.26], [-0.0, 1.77, 16.38], [0.01, 0.01, 17.51], [1.55, 0.89, 18.64], [3.07, 1.77, 7.68], [4.59, 0.88, 9.81], [-0.0, 15.92, 10.96], [3.06, 1.77, 12.1], [4.6, 0.88, 14.26], [3.06, 1.76, 16.38], [3.08, 0.01, 17.53], [4.64, 0.92, 18.64], [1.53, 4.42, 7.68], [3.06, 3.54, 9.81], [1.53, 2.65, 10.96], [1.53, 4.42, 12.1], [3.06, 3.54, 14.26], [1.53, 4.43, 16.4], [1.52, 2.65, 17.53], [3.05, 3.52, 18.62], [0.0, 7.08, 7.68], [1.53, 6.19, 9.81], [-0.0, 5.31, 10.96], [-0.0, 7.08, 12.1], [1.53, 6.19, 14.26], [0.01, 7.08, 16.44], [0.01, 5.29, 17.56], [1.55, 6.15, 18.73], [-1.53, 9.73, 7.68], [-0.0, 8.85, 9.81], [4.59, 7.96, 10.96], [-1.53, 9.73, 12.1], [0.0, 8.85, 14.26], [-1.53, 9.74, 16.47], [4.59, 7.94, 17.6], [-0.03, 8.82, 18.72], [4.6, 4.42, 7.68], [-0.0, 3.54, 9.81], [4.59, 2.65, 10.96], [4.59, 4.42, 12.1], [0.0, 3.54, 14.26], [4.6, 4.43, 16.4], [4.58, 2.65, 17.5], [-0.05, 3.51, 18.66], [3.07, 7.08, 7.68], [4.59, 6.19, 9.81], [3.06, 5.31, 10.96], [3.06, 7.08, 12.1], [4.6, 6.19, 14.26], [3.06, 7.08, 16.44], [3.07, 5.29, 17.57], [4.63, 6.14, 18.69], [1.53, 9.73, 7.68], [3.06, 8.85, 9.81], [1.53, 7.96, 10.96], [1.53, 9.73, 12.1], [3.06, 8.85, 14.26], [1.55, 9.73, 16.47], [1.53, 7.94, 17.62], [3.05, 8.81, 18.75], [0.0, 12.38, 7.68], [1.53, 11.5, 9.81], [-0.0, 10.61, 10.96], [-0.0, 12.38, 12.1], [1.53, 11.5, 14.26], [0.01, 12.38, 16.46], [0.02, 10.61, 17.62], [1.56, 11.53, 18.76], [-1.53, 15.04, 7.68], [-0.0, 14.15, 9.81], [-1.53, 13.27, 10.96], [-1.53, 15.04, 12.1], [0.0, 14.15, 14.26], [-1.53, 15.03, 16.41], [-1.54, 13.28, 17.6], [-0.03, 14.21, 18.72], [3.07, 12.38, 7.68], [-1.53, 11.5, 9.81], [3.06, 10.61, 10.96], [3.06, 12.38, 12.1], [-1.53, 11.5, 14.26], [3.06, 12.38, 16.46], [3.08, 10.62, 17.64], [-1.49, 11.51, 18.77], [1.53, 15.04, 7.68], [3.06, 14.15, 9.81], [1.53, 13.27, 10.96], [1.53, 15.04, 12.1], [3.06, 14.15, 14.26], [1.54, 15.03, 16.41], [1.52, 13.29, 17.6], [3.04, 14.22, 18.68], [3.75, 6.85, 30.47], [0.68, 6.86, 30.72], [0.68, 6.85, 27.57], [3.75, 6.86, 27.49], [3.7, 6.86, 24.41], [0.65, 6.88, 24.52], [0.44, 7.0, 21.58], [3.49, 6.94, 21.15], [-2.38, 13.22, 30.47], [0.68, 13.22, 30.72], [0.68, 13.22, 27.57], [-2.38, 13.23, 27.49], [-2.39, 13.23, 24.42], [0.67, 13.23, 24.55], [0.71, 13.14, 21.62], [-2.35, 13.09, 21.17], [0.68, 10.04, 30.47], [3.75, 10.04, 30.72], [3.75, 10.04, 27.57], [0.68, 10.04, 27.49], [0.68, 10.05, 24.44], [3.75, 10.05, 24.56], [3.79, 10.04, 21.64], [0.73, 10.08, 21.18], [0.68, 3.67, 30.47], [3.75, 3.67, 30.72], [3.75, 3.67, 27.57], [0.68, 3.67, 27.49], [0.82, 3.7, 24.38], [3.86, 3.68, 24.47], [4.26, 3.7, 21.49], [1.23, 3.82, 21.11], [3.75, 0.48, 30.47], [0.68, 0.49, 30.72], [0.68, 0.48, 27.57], [3.75, 0.49, 27.49], [3.68, 0.49, 24.38], [0.63, 0.5, 24.48], [0.37, 0.34, 21.52], [3.4, 0.37, 21.12]], "relaxed_positions_A": [[0.0, 1.77, 7.68], [1.53, 0.88, 9.81], [3.06, 15.92, 10.96], [-0.0, 1.77, 12.1], [1.53, 0.88, 14.26], [-0.0, 1.77, 16.39], [0.02, 0.02, 17.52], [1.54, 0.9, 18.67], [3.07, 1.77, 7.68], [4.59, 0.88, 9.81], [-0.0, 15.92, 10.96], [3.06, 1.77, 12.1], [4.6, 0.88, 14.26], [3.06, 1.77, 16.4], [3.08, 0.02, 17.56], [4.64, 0.92, 18.66], [1.53, 4.42, 7.68], [3.06, 3.54, 9.81], [1.53, 2.65, 10.96], [1.53, 4.42, 12.1], [3.06, 3.54, 14.26], [1.53, 4.43, 16.43], [1.52, 2.66, 17.55], [3.06, 3.53, 18.65], [0.0, 7.08, 7.68], [1.53, 6.19, 9.81], [-0.0, 5.31, 10.96], [-0.0, 7.08, 12.1], [1.53, 6.19, 14.26], [0.01, 7.08, 16.45], [0.01, 5.3, 17.57], [1.55, 6.15, 18.74], [-1.53, 9.73, 7.68], [-0.0, 8.85, 9.81], [4.59, 7.96, 10.96], [-1.53, 9.73, 12.1], [0.0, 8.85, 14.26], [-1.53, 9.74, 16.49], [4.59, 7.94, 17.61], [-0.03, 8.8, 18.75], [4.6, 4.42, 7.68], [-0.0, 3.54, 9.81], [4.59, 2.65, 10.96], [4.59, 4.42, 12.1], [0.0, 3.54, 14.26], [4.6, 4.43, 16.4], [4.58, 2.66, 17.51], [-0.06, 3.52, 18.67], [3.07, 7.08, 7.68], [4.59, 6.19, 9.81], [3.06, 5.31, 10.96], [3.06, 7.08, 12.1], [4.6, 6.19, 14.26], [3.06, 7.08, 16.46], [3.07, 5.3, 17.58], [4.64, 6.14, 18.71], [1.53, 9.73, 7.68], [3.06, 8.85, 9.81], [1.53, 7.96, 10.96], [1.53, 9.73, 12.1], [3.06, 8.85, 14.26], [1.55, 9.74, 16.5], [1.53, 7.95, 17.64], [3.06, 8.81, 18.77], [0.0, 12.38, 7.68], [1.53, 11.5, 9.81], [-0.0, 10.61, 10.96], [-0.0, 12.38, 12.1], [1.53, 11.5, 14.26], [0.01, 12.39, 16.49], [0.02, 10.62, 17.65], [1.56, 11.54, 18.79], [-1.53, 15.04, 7.68], [-0.0, 14.15, 9.81], [-1.53, 13.27, 10.96], [-1.53, 15.04, 12.1], [0.0, 14.15, 14.26], [-1.52, 15.03, 16.43], [-1.53, 13.28, 17.63], [-0.01, 14.21, 18.73], [3.07, 12.38, 7.68], [-1.53, 11.5, 9.81], [3.06, 10.61, 10.96], [3.06, 12.38, 12.1], [-1.53, 11.5, 14.26], [3.08, 12.38, 16.49], [3.09, 10.62, 17.67], [-1.47, 11.51, 18.8], [1.53, 15.04, 7.68], [3.06, 14.15, 9.81], [1.53, 13.27, 10.96], [1.53, 15.04, 12.1], [3.06, 14.15, 14.26], [1.54, 15.04, 16.43], [1.54, 13.29, 17.62], [3.07, 14.23, 18.7], [3.73, 6.85, 30.58], [0.67, 6.86, 30.82], [0.67, 6.86, 27.67], [3.73, 6.86, 27.59], [3.7, 6.85, 24.5], [0.64, 6.85, 24.6], [0.42, 7.01, 21.64], [3.47, 6.93, 21.13], [-2.4, 13.22, 30.58], [0.67, 13.23, 30.82], [0.67, 13.22, 27.67], [-2.4, 13.23, 27.59], [-2.42, 13.23, 24.51], [0.65, 13.22, 24.62], [0.64, 13.18, 21.67], [-2.44, 13.06, 21.18], [0.66, 10.04, 30.58], [3.73, 10.04, 30.82], [3.73, 10.04, 27.67], [0.67, 10.04, 27.59], [0.65, 10.05, 24.53], [3.72, 10.04, 24.64], [3.71, 10.03, 21.71], [0.64, 10.11, 21.19], [0.66, 3.67, 30.58], [3.73, 3.67, 30.82], [3.73, 3.67, 27.67], [0.67, 3.67, 27.59], [0.78, 3.68, 24.48], [3.83, 3.67, 24.55], [4.23, 3.65, 21.55], [1.2, 3.82, 21.09], [3.73, 0.48, 30.58], [0.67, 0.49, 30.82], [0.67, 0.49, 27.67], [3.73, 0.49, 27.59], [3.67, 0.48, 24.46], [0.62, 0.49, 24.55], [0.35, 0.29, 21.55], [3.38, 0.44, 21.13]], "largest_force_eV_per_A": 0.064}, "notes_on_the_results": {"warnings": ["GdSb has few states at its Fermi level, which its faces, strain or doping can therefore move, and it's calculated without spin–orbit coupling."]}, "run_times": ["structure search with the learned potential PET-MAD and D3 (136 atoms): 176 s on 16 vCPUs (AMD EPYC).", "r²SCAN+rVV10 relaxation of a slab in our DFT code, 3 runs (40 to 136 atoms): 155 to 4,560 s each on 16 vCPUs (AMD EPYC).", "r²SCAN+rVV10 single point of a slab in our DFT code, 2 runs (136 atoms): 1,033 to 1,752 s each on 60 vCPUs (AMD EPYC, Intel Xeon).", "r²SCAN+rVV10 relaxation of a slab in our DFT code, 2 runs (96 atoms): 269 to 290 s each on 16 vCPUs (AMD EPYC).", "r²SCAN+rVV10 single point of a slab in our DFT code, 2 runs (96 atoms): 170 to 180 s each on 60 vCPUs (AMD EPYC, Intel Xeon).", "r²SCAN+rVV10 single point of a slab in our DFT code (40 atoms): 226 s on 16 vCPUs (AMD EPYC)."]}